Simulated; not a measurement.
{"formula": "GaAlO3", "space_group": "Pna2_1", "property": "spin–orbit splittings at the band edges", "method": {"name": "r²SCAN with spin–orbit coupling", "program": "dft", "known_error": "In our tests on 11 semiconductors with no atom heavier than tellurium, r²SCAN's split-off energies were typically 5% under the measured ones (in Carrier and Wei, arXiv:cond-mat/0403409), while its gaps are usually too narrow, and its spin splittings have had only one test against measurement (Sakano et al., arXiv:1205.3005)."}, "notes": ["The bands, and so the gap, were made self-consistent with spin–orbit coupling, with no atom moved.", "The remaining notes are on the crystal's structure and ground state.", "The gap in r²SCAN is typically 20 to 30% too narrow, by our tests."], "structure": {"cell": {"a": 4.931, "b": 8.504, "c": 9.164}, "sites": [["Ga", "4a", 0.1726, 0.032, 0], ["Ga", "4a", 0.19, 0.3516, 0.2147], ["Al", "4a", 0.171, 0.3457, 0.7979], ["Al", "4a", 0.1863, 0.6634, 0.9933], ["O", "4a", 0.0064, 0.173, 0.8577], ["O", "4a", 0.009, 0.4894, 0.3686], ["O", "4a", 0.0236, 0.824, 0.8801], ["O", "4a", 0.1439, 0.3354, 0.604], ["O", "4a", 0.1572, 0.6706, 0.629], ["O", "4a", 0.1568, 0.0072, 0.5977]], "relaxed_in": "r²SCAN", "starting_structure": "a calculated one from the Materials Project"}, "values": {"r²SCAN_gap_without_the_coupling_eV": 4.35, "r²SCAN_gap_with_the_coupling_eV": 4.35, "valence_top_at": "Γ", "conduction_bottom_at": "Γ", "valence_spin_splitting_meV": 0, "valence_spin_splitting_coefficient_α_eV_Å": "under 0.05", "conduction_spin_splitting_meV": 0, "conduction_spin_splitting_coefficient_α_eV_Å": "under 0.05"}, "measured": ["Measured on AlGaO3 (alloy, R-3c): band gap 6.45 eV (film, XPS energy-loss onset)."], "ground_state": {"method": "r²SCAN", "program": "dft", "energy_above_hull_meV_per_atom": 27, "magnetic_order": "none"}, "notes_on_the_results": {"notes": ["Without the coupling, neither edge is a threefold level that lies clear of the other bands, so no split-off energy is given.", "Spins at the valence edge: the band's two branches lie within 1 meV of each other. Near Γ they have no splitting that is linear in k, or one with a coefficient under 0.05 eV Å.", "Spins at the conduction edge: the band's two branches lie within 1 meV of each other. Near Γ they have no splitting that is linear in k, or one with a coefficient under 0.05 eV Å."]}, "run_times": {"this_property": ["r²SCAN+SOC single point with band energies (40 atoms, 24 k-points, with a search for the band edges over many further k-points): 2.5 min on 16 vCPUs (AMD EPYC)."]}}